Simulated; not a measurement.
{"formula": "Na4U3S8", "space_group": "R-3m", "property": "magnetic ground state among collinear orders", "method": {"name": "r²SCAN+rVV10", "program": "dft", "known_error": "On compounds of Ce, Yb and the actinides in our tests, it told rightly whether a magnet has a net moment or is an antiferromagnet in 29 of 41, and gave moments to 30 of 43 that have no magnetic order. Its competing phases and elements may have used any of our builds. Put on one zero, their energies agreed within 0.13 meV per atom in nine of ten, but about one magnetic run in fifty ended in another state."}, "notes": ["The moments are spins alone, and a site's is that within a sphere whose radius is about 0.4 of its atom's shortest bond.", "A label such as S1 counts that element's sites, in the structure's order.", "The values with spin–orbit coupling rest on a further run, with no atom moved and the spins started along c. All the others leave it out. A small change in an actinide's spin doesn't show that the coupling matters little.", "A partly filled 5f shell has several states in r²SCAN, and a calculation can end in one that is up to 0.1 eV per atom above the lowest, with another gap and another ranking of the magnetic orders.", "The moments on uranium are the spins alone, without the orbital moment, which opposes the spin and is usually as large or larger. The real moments on uranium, and their order, may be quite different, or they may vanish.", "r²SCAN puts the filled 5f levels of uranium too high and the empty ones too low, so the real gap may be much wider than r²SCAN's."], "caution": "Some of these results are doubtful; see the notes after them.", "structure": {"cell": {"a": 8.045, "c": 21.006}, "sites": [["Na", "3a", 0, 0, 0], ["Na", "3b", 0, 0, 0.5], ["Na", "6c", 0, 0, 0.3602], ["U", "9d", 0.5, 0, 0.5], ["S", "6c", 0, 0, 0.2339], ["S", "18h", 0.1572, 0.8428, 0.096]], "relaxed_in": "r²SCAN+rVV10", "starting_structure": "a calculated one from the Alexandria database"}, "values": {"magnetic_order": "ferromagnetic", "kind_of_order_is_decided_in_this_method": false, "net_moment_μB_per_formula_unit": 6.0, "magnetisation_T": 0.18, "site_moments_μB": {"U": 1.92, "S1": -0.06, "S2": -0.07}, "with_spin_orbit": {"sizes_of_spin_moments_μB": {"U": 1.79}, "net_spin_moment_μB_per_formula_unit": 5.67}, "without_it_on_the_same_k_points": {"sizes_of_spin_moments_μB": {"U": 1.92}, "net_spin_moment_μB_per_formula_unit": 6.0}}, "ground_state": {"method": "r²SCAN+rVV10", "program": "dft", "energy_above_hull_meV_per_atom": 75}, "notes_on_the_results": {"notes": ["By their coarse meshes of k-points, the list's energies can be several meV off.", "The magnetic order is undecided, since the lowest states are too close to rank with confidence. One of them has opposed spins and no net moment, and the values are for another.", "This is the lowest state found from eight collinear starts. The list's distances and energies, per U, are from rougher runs with fewer k-points, on the structure relaxed from parallel spins. With the full k-points, and relaxed only where that promised a gain, the best other state lies within 0.1 meV per U of it. The list leaves out further states, from +63 up."]}}